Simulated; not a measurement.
{"formula": "RbY(SeO3)2", "space_group": "Pnma", "property": "elastic stiffness", "method": {"name": "r²SCAN, from the stresses under strains of about 1% with the atoms relaxed, at 0 K", "program": "dft", "known_error": "In our tests of r²SCAN on semiconductors and insulators without moments, the bulk modulus was typically 6% from the measured one (167 crystals), and the shear modulus 4%, mostly too high (57)."}, "notes": ["The constants are the independent ones, in Voigt's notation, with x along a and y in the plane of a and b.", "The first three moduli are a polycrystal's, as Hill's means of Reuss's and Voigt's bounds, and they give the sound speeds and the Debye temperature. The hydrostatic bulk modulus is a single crystal's, in the limit of zero pressure. The minimum conductivity is Cahill's estimate of what vibrations alone would carry in the same solid fully disordered, at high temperature, and isn't the crystal's.", "An elastically stable crystal can still have unstable vibrations.", "The remaining notes are on the crystal's structure and ground state.", "The gap in r²SCAN is typically 20 to 30% too narrow, by our tests."], "caution": "Some of these results are doubtful; see the notes after them.", "structure": {"cell": {"a": 13.838, "b": 5.78, "c": 8.812}, "sites": [["Rb", "4c", 0.1265, 0.25, 0.009], ["Y", "4c", 0.399, 0.25, 0.1904], ["Se", "4c", 0.2028, 0.25, 0.4824], ["Se", "4c", 0.4379, 0.25, 0.7856], ["O", "4c", 0.3191, 0.25, 0.4172], ["O", "4c", 0.4749, 0.25, 0.9677], ["O", "8d", -0.0001, 0.5216, 0.2122], ["O", "8d", 0.205, 0.0211, 0.6029]], "relaxed_in": "r²SCAN", "starting_structure": "a measured one from the Crystallography Open Database"}, "values": {"bulk_modulus_GPa": 28.7, "shear_modulus_GPa": 16.6, "young_modulus_GPa": 41.8, "poisson_ratio": 0.26, "elastically_stable": true, "elastic_constants_GPa": {"C11": 28.2, "C12": 22.7, "C13": 17.2, "C22": 115, "C23": 28.6, "C33": 29.6, "C44": 27.0, "C55": 18.5, "C66": 18.5}, "density_g_per_cm3": 4.04, "hydrostatic_bulk_modulus_GPa": 23.0, "bulk_modulus_bounds_GPa": [23.0, 34.4], "shear_modulus_bounds_GPa": [13.5, 19.8], "universal_anisotropy_index": 2.8, "bulk_over_shear_modulus": 1.73, "young_moduli_along_x_y_z_GPa": [17.8, 85.4, 16.9], "linear_compressibilities_along_x_y_z_per_TPa": [23.4, -1.24, 21.4], "longitudinal_sound_speed_km_per_s": 3.55, "transverse_sound_speed_km_per_s": 2.03, "mean_sound_speed_km_per_s": 2.25, "debye_temperature_K": 258, "minimum_lattice_thermal_conductivity_W_per_m_K": 0.63}, "ground_state": {"method": "r²SCAN", "program": "dft", "energy_above_hull_meV_per_atom": 0, "magnetic_order": "none"}, "notes_on_the_results": {"notes": ["The crystal is so anisotropic that its polycrystal's moduli are only a rough guide."]}, "run_times": {"this_property": ["r²SCAN relaxation in a fixed cell for the elastic constants, 7 runs (40 atoms, 36 k-points): from 88 s (4 steps) to 4.7 min (7 steps) on 4 vCPUs (Intel Xeon), summing to 17 min."]}}